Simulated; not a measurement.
{"formula": "CsRbFe2Cl8", "space_group": "C2/m", "property": "Bader charges", "method": {"name": "r²SCAN+U+rVV10 (U = 2.5 eV on Fe), with Bader's analysis of the density", "program": "our DFT code", "known_error": "In our tests on over 100 crystals, our DFT code's and VASP's mean charges of an element differed by 0.01 e in the median, and by about 0.3 e at most, in perchlorates, where our DFT code's match a calculation with all the electrons."}, "notes": ["A Bader charge is not an oxidation state: in a salt it's usually smaller, and in an alloy it also counts how the atoms share the space.", "Our own script averages the atoms' charges, and gives any maximum of the density on a bond between two like atoms of a non-metal or metalloid to those atoms.", "The remaining notes are on the crystal's structure and ground state.", "In our tests on five chlorides and bromides, the gap in r²SCAN with a U was up to 1.5 eV too narrow.", "r²SCAN+U+rVV10 can choose the wrong magnetic order, or give one to a crystal that really has none."], "caution": "The crystal's structure or ground state is in some doubt; see the notes after the results.", "values": {"mean_charges_e": {"Cs": 0.9, "Rb": 0.89, "Fe": 1.62, "Cl": -0.63}, "mean_basin_volumes_Å3": {"Cs": 38.7, "Rb": 28.9, "Fe": 11.2, "Cl": 34.3}}, "structure": {"cell": {"a": 9.98, "b": 7.14, "c": 10.941, "beta": 92.08}, "sites": [["Cs", "2a", 0, 0, 0], ["Rb", "2c", 0, 0, 0.5], ["Fe", "4i", 0.4526, 0, 0.7416], ["Cl", "4i", 0.3328, 0, 0.5679], ["Cl", "4i", 0.3425, 0, 0.9135], ["Cl", "8j", 0.0851, 0.2521, 0.7433]], "relaxed_in": "r²SCAN+U+rVV10 (U = 2.5 eV on Fe)", "starting_structure": "a calculated one from the Alexandria database"}, "ground_state": {"method": "r²SCAN+U+rVV10", "program": "our DFT code", "energy_above_hull_meV_per_atom": 33, "magnetic_order": "antiferromagnetic"}, "notes_on_the_results": {"notes": ["The basins leave out 7% of the cell, where the density is under 0.001 electrons per bohr³.", "The remaining notes are on the crystal's structure and ground state.", "The crystal's relaxation moved far from the starting structure."]}, "run_times": {"this_property": ["Our DFT code, r²SCAN+U+rVV10 single point with Bader charges (24 atoms, 64 k-points, spin-polarised): 1.9 min on 16 vCPUs (Intel Xeon)."]}}